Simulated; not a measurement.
{"title": "Ligand's removal by a hydrogen atom, on α-cristobalite SiO₂(101) with 4.9 single silanols per nm²: first SnMe(NMe₂)₃ binds at O–H and loses NMe₂ as HNMe₂; and in this step an H atom takes the grafted group's Me, as CH₄", "sort": "ligand's removal by a hydrogen atom", "process": "Steps of this sort occur in a plasma's half-cycle of atomic layer deposition. These molecules and this surface are one of many combinations that were calculated for comparison, and need not be a working process.", "equation": "O–SnMe(NMe₂)₂* + H → O–Sn(NMe₂)₂* + CH₄", "notation": "A star marks what is bound to the surface. The atoms before a grafted atom count the surface's hydrogens that its ligands have taken, and it may be bonded to more. Me is methyl and NMe₂ is dimethylamido.", "surface": "α-cristobalite SiO₂(101) with 4.9 single silanols per nm², carrying the product of O–H* + SnMe(NMe₂)₃ → O–SnMe(NMe₂)₂* + HNMe₂. Its Sn atom is bonded to one O of the face's own", "molecules": ["SnMe(NMe₂)₃, tris(dimethylamido)(methyl)tin", "H, hydrogen atom", "CH₄, methane"], "series": [{"series": "on α-cristobalite SiO₂(101) with 4.9 single silanols per nm²: first MMe(NMe₂)₃ binds at O–H and loses NMe₂ as HNMe₂; and in this step an H atom takes the grafted group's Me, as CH₄", "what_changes": "the central atom M", "here": "Sn"}, {"series": "on α-cristobalite SiO₂(101) with 4.9 single silanols per nm²: first Sn(NMe₂)₃L binds at O–H and loses NMe₂ as HNMe₂; and in this step an H atom takes the grafted group's L, as HL", "what_changes": "the ligand L", "here": "Me"}, {"series": "on α-cristobalite SiO₂(101) with 4.9 single silanols per nm²: first SnMe(NMe₂)₃ binds at O–H and loses NMe₂ as HNMe₂; and in this step an H atom takes the grafted group's L, as HL", "what_changes": "which ligand L reacts", "here": "Me"}], "method": {"slab": "The slab was cut from the bulk crystal, with two sheets of tetrahedra. Its lowest layers are held at the bulk's places, and their cut bonds are capped with H. Its top was annealed with the learned potential PET-MAD-S 1.6, and r²SCAN+rVV10 then chose among several forms. The cell has r²SCAN+rVV10's own lattice constants. For this record DFT relaxed all but the 40 held atoms of the slab's 134 (SnSi₃₂C₅H₃₀N₂O₆₄), in a periodic cell of 12.86 by 12.86 Å at 99° (1.63 nm²) that is 25 Å high. Any DFT that went into making the slab beforehand, as for its lattice constants, was done in our DFT code, another plane-wave PAW code.", "dft": "Plane-wave PAW DFT in VASP 6.6.1, with a cutoff of 500 eV, the Γ point alone, Gaussian smearing of 0.01 eV and a dipole correction. Each gas is one molecule in a box, at the same cutoff. The PAW datasets are VASP's C_GW_new, H_GW, N_GW_new, O_GW_new, Si and Sn_d, whose projectors are applied in real space on slabs. Structures were converged on r²SCAN+rVV10's own forces, to 0.03 eV/Å unless a doubt says otherwise, by our optimiser, in which a learned potential only chooses the next point. Each energy is then a single point from a fresh start, with its total moment held at a whole number. Where a closed shell on a slab had orbitals that polarise easily, or a narrow gap, a start with opposed moments was tried too, and a triplet if that won, if the gap was narrow or, in r²SCAN+rVV10, if one atom had filled and empty levels close together. A molecule with a small gap was tried at other total moments. Other methods began from r²SCAN+rVV10's moments, and on a slab kept an open shell's total. The lowest state is given, and that search can miss a lower one. The values in HSE06-D3(BJ), rev-vdW-DF2 and RPBE are such single points on r²SCAN+rVV10's structures, and not those methods' own minima or saddles. RPBE has no dispersion term, so can put a state that dispersion binds, as it does a large adsorbed molecule, far too high. Short launches in RPBE start each run, seed its spins, and print the charges of r²SCAN+rVV10's orbitals, which they then hold still. Their energies and forces, of which VASP can warn, aren't used.", "search": "The radical was set down by rule at the most open site, and the path was sought in DFT from there. A wider search, with a learned potential, gave no path that DFT followed without other bonds changing. Each saddle has a negative curvature in DFT, and was followed down on both sides. Another path, or another reaction altogether, may exist.", "clusters": "A value “on a cluster” is the slab's in HSE06-D3(BJ), plus the named method's less HSE06-D3(BJ)'s on CH9N2OSn, which is cut from each structure around the reacting atoms, with H on its 5 cut bonds. A gas is its own cluster. Those runs are PySCF's, all-electron and scalar-relativistic (X2C), with density fitting and no counterpoise correction. The functionals are in x2c-TZVPPall with added diffuse functions, and the VV10 and rVV10 terms are evaluated on densities that were converged without them. CCSD(T) is on restricted Hartree–Fock orbitals in x2c-TZVPPall, with a frozen core, and without the empty natural orbitals that MP2 and HSE06 hardly fill. MP2 adds those orbitals and the step to x2c-QZVPPall with diffuse functions, without extrapolating. Whatever the cluster leaves out, such as most of a molecule's binding by dispersion, stays the hybrid's. As a test of the cut, the change from r²SCAN+rVV10 to HSE06-D3(BJ) in the barrier differs by 0.01 eV between cluster and slab, or 5% of that value. In six other cases, ωB97M-V's values on a cluster lay a mean 0.07 eV (6%) from its values on the whole slab in our DFT code, mostly binding more, and 0.19 eV (25%) for one adsorption.", "zero_point_terms": "They are harmonic, from the vibrations of 9 atoms at and around the reacting bonds, with all the others held. Each is for r²SCAN+rVV10's own states, and needn't suit a method whose value is between others. DFT's are from central differences of 0.03 Å, which soften the turning of an X–H, so that a free H₂'s or HF's reads up to about 200i cm⁻¹. "}, "known_errors": ["This sort of step hasn't been checked against measurements. Where 17 of our saddles' energies from the gas were set against experiments, mostly for small molecules on silicon and metals, r²SCAN+rVV10 was off by 0.38 eV on average (70% of their mean size), and too low in 16. On the same structures the error was 0.30 eV (55%) in rev-vdW-DF2, 0.28 eV (51%) in RPBE. These checks, and any counts of repeated searches, are from calculations in our DFT code, another code. On our DFT code's structures for 81 cases, VASP's barriers and energies differed from that code's by a mean 0.016 eV in r²SCAN+rVV10 (1.4% of their mean size), by 0.009 eV or less in HSE06-D3(BJ) and RPBE (under 1%), and by 0.031 eV in rev-vdW-DF2 (3%). In the 38 quickest of 64 cases that were repeated whole, r²SCAN+rVV10's values differed by a median 0.013 eV (1%). But three of those searches ended with another path or site, and had values up to fourfold, or 1.5 eV, apart.", "In our DFT code, a finer k-mesh moved barriers and reaction energies by under 0.01 eV on average (under 1%), and by 0.17 eV at most.", "Energies are electronic ones, extrapolated to no smearing, with no zero-point, thermal or entropy terms and no spin–orbit coupling. They hold for this slab and coverage, and the slab's size wasn't varied for this case."], "reacting_bonds": {"site_and_mechanism": "at the ligand's C", "bonds_to_form": ["H135–C113"], "bonds_to_break": ["Sn112–C113"]}, "outcome": "One saddle was found on the path.", "values": [{"quantity": "barrier", "definition": "The energy of the saddle less that of intermediate 1.", "eV": {"r²SCAN+rVV10": 0.3, "CCSD(T) on a cluster": 0.62, "HSE06-D3(BJ)": 0.48, "rev-vdW-DF2": 0.2, "RPBE": 0.37, "ωB97M-V on a cluster": 0.64}, "agreement": "The slab's 3 methods with dispersion span 0.28 eV, or 93% of r²SCAN+rVV10's value.", "zero_point_term_to_add_eV": {"r²SCAN+rVV10": 0.03}}, {"quantity": "saddle's energy from the gas", "definition": "The energy of the saddle less that of the reactants apart. It's negative where the saddle lies below the gas's level.", "eV": {"r²SCAN+rVV10": 0.24, "CCSD(T) on a cluster": 0.59, "HSE06-D3(BJ)": 0.44, "rev-vdW-DF2": 0.13, "RPBE": 0.41, "ωB97M-V on a cluster": 0.63}, "agreement": "The slab's 3 methods with dispersion agree on the sign, and span 0.31 eV, or 129% of r²SCAN+rVV10's value. RPBE, without dispersion, has the same sign as r²SCAN+rVV10.", "zero_point_term_to_add_eV": {"r²SCAN+rVV10": 0.05}}, {"quantity": "reverse barrier", "definition": "The energy of the saddle less that of the path's end.", "eV": {"r²SCAN+rVV10": 2.43, "CCSD(T) on a cluster": 2.46, "HSE06-D3(BJ)": 2.42, "rev-vdW-DF2": 2.5, "RPBE": 2.63, "ωB97M-V on a cluster": 2.56}, "agreement": "The slab's 3 methods with dispersion span 0.08 eV, or 3% of r²SCAN+rVV10's value.", "zero_point_term_to_add_eV": {"r²SCAN+rVV10": -0.2}}, {"quantity": "largest rise", "definition": "Each method's own largest rise from one state to a later one, between the reactants and the products, among the states that it calculated. In r²SCAN+rVV10 it's from intermediate 1 to the saddle.", "eV": {"r²SCAN+rVV10": 0.3, "CCSD(T) on a cluster": 0.62, "HSE06-D3(BJ)": 0.48, "rev-vdW-DF2": 0.2, "RPBE": 0.41, "ωB97M-V on a cluster": 0.64}, "agreement": "The slab's 3 methods with dispersion span 0.28 eV, or 93% of r²SCAN+rVV10's value.", "zero_point_term_to_add_eV": {"r²SCAN+rVV10": 0.03}}, {"quantity": "adsorption energy", "definition": "The energy of intermediate 1 less that of the reactants apart. It's negative where the gas binds, before it reacts. That state is only where the aimed path led.", "eV": {"r²SCAN+rVV10": -0.06, "CCSD(T) on a cluster": -0.03, "HSE06-D3(BJ)": -0.04, "rev-vdW-DF2": -0.07, "RPBE": 0.04, "ωB97M-V on a cluster": -0.02}, "agreement": "The slab's 3 methods with dispersion agree on the sign, and span 0.03 eV. RPBE, without dispersion, has the opposite sign to r²SCAN+rVV10.", "zero_point_term_to_add_eV": {"r²SCAN+rVV10": 0.02}}, {"quantity": "reaction energy", "definition": "The energy of the products apart less that of the reactants apart. It's negative where the step releases energy. The surface after was relaxed from this path's end, and may not be in its lowest form.", "eV": {"r²SCAN+rVV10": -2.03, "CCSD(T) on a cluster": -1.71, "HSE06-D3(BJ)": -1.81, "rev-vdW-DF2": -2.23, "RPBE": -2.42, "ωB97M-V on a cluster": -1.77}, "agreement": "The slab's 3 methods with dispersion agree on the sign, and span 0.42 eV, or 21% of r²SCAN+rVV10's value. RPBE, without dispersion, has the same sign as r²SCAN+rVV10.", "zero_point_term_to_add_eV": {"r²SCAN+rVV10": 0.22}}, {"quantity": "reaction energy to the lowest product found", "definition": "The same equation's energy, to the lowest product of a separate search over sites and conformers, which a learned potential proposed and DFT relaxed. No path to that product was calculated. This case's series take this value. Its route or site, before it relaxed: at the ligand's C. In it Sn112 is bonded to O98, N127 and N118.", "eV": {"r²SCAN+rVV10": -2.11, "HSE06-D3(BJ)": -1.86, "rev-vdW-DF2": -2.33, "RPBE": -2.5}, "agreement": "The slab's 3 methods with dispersion agree on the sign, and span 0.47 eV, or 22% of r²SCAN+rVV10's value. RPBE, without dispersion, has the same sign as r²SCAN+rVV10."}, {"quantity": "reaction energy before anything leaves", "definition": "The energy of the path's end less that of the reactants apart.", "eV": {"r²SCAN+rVV10": -2.2, "CCSD(T) on a cluster": -1.88, "HSE06-D3(BJ)": -1.98, "rev-vdW-DF2": -2.37, "RPBE": -2.22, "ωB97M-V on a cluster": -1.93}, "agreement": "The slab's 3 methods with dispersion agree on the sign, and span 0.39 eV, or 18% of r²SCAN+rVV10's value. RPBE, without dispersion, has the same sign as r²SCAN+rVV10.", "zero_point_term_to_add_eV": {"r²SCAN+rVV10": 0.25}}, {"quantity": "desorption energy of what leaves", "definition": "The energy of the products apart less that of the path's end. It includes the surface's relaxation afterwards, and no barrier to it was searched for.", "eV": {"r²SCAN+rVV10": 0.17, "CCSD(T) on a cluster": 0.16, "HSE06-D3(BJ)": 0.17, "rev-vdW-DF2": 0.14, "RPBE": -0.19, "ωB97M-V on a cluster": 0.16}, "agreement": "The slab's 3 methods with dispersion agree on the sign, and span 0.03 eV, or 18% of r²SCAN+rVV10's value. RPBE, without dispersion, has the opposite sign to r²SCAN+rVV10.", "zero_point_term_to_add_eV": {"r²SCAN+rVV10": -0.04}}], "rate_constants": {"about": "log₁₀ of rates in s⁻¹ over one saddle at one site, by harmonic transition-state theory. Each takes its method's energies, and r²SCAN+rVV10's quantum vibrations of the atoms that the zero-point terms cover, with those under 50 cm⁻¹ raised to that. The spread is that of the methods with dispersion. It isn't the whole error, since tunnelling, other paths, anharmonic motion and the other atoms' entropy are left out. None is given where a barrier is too low for the theory, or from a molecule that the method binds by under 3kT. They haven't been checked against measurements, and aren't rates of growth or etching.", "tables": [{"of": "From the gas over the saddle. It's for a free site and an ideal gas at 1 Torr, and holds while adsorbed molecules mostly desorb again. None is given where they would mostly fill the site.", "rates": [{"celsius": 100, "log10_per_second": {"r²SCAN+rVV10": 1.5, "CCSD(T) on a cluster": -3.2, "HSE06-D3(BJ)": -1.3, "rev-vdW-DF2": 2.9, "RPBE": -0.8, "ωB97M-V on a cluster": -3.8}, "spread_in_decades": 6.7}, {"celsius": 200, "log10_per_second": {"r²SCAN+rVV10": 2.3, "CCSD(T) on a cluster": -1.5, "HSE06-D3(BJ)": 0.1, "rev-vdW-DF2": 3.4, "RPBE": 0.4, "ωB97M-V on a cluster": -1.9}, "spread_in_decades": 5.3}, {"celsius": 300, "log10_per_second": {"r²SCAN+rVV10": 2.8, "CCSD(T) on a cluster": -0.3, "HSE06-D3(BJ)": 1.0, "rev-vdW-DF2": 3.7, "RPBE": 1.3, "ωB97M-V on a cluster": -0.7}, "spread_in_decades": 4.4}, {"celsius": 400, "log10_per_second": {"r²SCAN+rVV10": 3.1, "CCSD(T) on a cluster": 0.5, "HSE06-D3(BJ)": 1.6, "rev-vdW-DF2": 3.9, "RPBE": 1.9, "ωB97M-V on a cluster": 0.2}, "spread_in_decades": 3.7}]}, {"of": "Backwards from the path's end over the saddle. The molecule can desorb instead, so this doesn't rank gases by how readily they react.", "rates": [{"celsius": 100, "log10_per_second": {"r²SCAN+rVV10": -18.4, "CCSD(T) on a cluster": -18.8, "HSE06-D3(BJ)": -18.3, "rev-vdW-DF2": -19.4, "RPBE": null, "ωB97M-V on a cluster": -20.1}, "spread_in_decades": 1.8}, {"celsius": 200, "log10_per_second": {"r²SCAN+rVV10": -12.0, "CCSD(T) on a cluster": -12.4, "HSE06-D3(BJ)": -11.9, "rev-vdW-DF2": null, "RPBE": null, "ωB97M-V on a cluster": -13.4}}]}]}, "notes": ["Where two minima follow each other on the path, the saddle between them wasn't located. They can differ in conformation or in bonding.", "HSE06-D3(BJ)'s exact exchange is on VASP's coarser grid (PRECFOCK = Fast). "], "states": {"about": "All of these are r²SCAN+rVV10's, unless a key names another method. An atom's number is its place in the cell, and a bonded neighbour is any atom within about 1.3 times the sum of the covalent radii, which at a saddle can be a mere contact. Energies count from the surface before the step, with any arriving gas far away. An imaginary wavenumber is from DFT's curvature along a direction that the optimiser's model gave, so its size is roughly a lower limit. Stiff vibrations are the harmonic ones above 1300 cm⁻¹, of the atoms around the reacting bonds alone. An atom's moment is that within its Voronoi cell. A slab's gap and edges are those of the whole thin slab at its k-points, surface states and underside included, so they aren't the material's own. Where a molecule has no bound empty level, its LUMO is a state of its box. The dipole is the whole cell's, and is positive where its positive end is on top. Bader's charges are from VASP's smooth valence density, in basins that critic2 found, and in tests lay up to 0.23 e from those of our DFT code (about 6% of Si's, and 10% of H's). ", "in_order": [{"state": "the surface before the step", "is": "a minimum", "lengths_Å": {"Sn112–C113": 2.13}, "stiff_vibrations_per_cm": [1439, 1442, 3042, 3140, 3154], "bonded_neighbours_Å": {"Sn112": "O98 1.96, N118 2.05, N127 2.06, C113 2.13", "C113": "H114 1.09, H115 1.09, H116 1.09, Sn112 2.13"}, "bader_charges_e": {"Sn112": 2.01, "C113": -0.34}, "gap_eV": {"r²SCAN+rVV10": 4.24, "HSE06-D3(BJ)": 5.14}, "band_edges_from_the_vacuum_eV": {"r²SCAN+rVV10": {"highest_filled": -5.52, "lowest_empty": -1.29}, "HSE06-D3(BJ)": {"highest_filled": -6.19, "lowest_empty": -1.06}}, "dipole_e_Å": 0.89}, {"state": "the arriving gas", "is": "an atom of H", "bonded_neighbours_Å": {"H135": "none"}, "bader_charges_e": {"H135": 0.0}, "moments_muB": {"molecule": 1.0, "H135": 1.0}}, {"state": "the path's start", "is": "a minimum", "energy_eV": -0.03, "lengths_Å": {"H135–C113": 2.81, "Sn112–C113": 2.14}}, {"state": "intermediate 1", "is": "a minimum", "energy_eV": -0.06, "lengths_Å": {"H135–C113": 3.41, "Sn112–C113": 2.13}, "stiff_vibrations_per_cm": [1438, 1439, 3042, 3138, 3153], "bonded_neighbours_Å": {"Sn112": "O98 1.96, N118 2.05, N127 2.05, C113 2.13", "C113": "H114 1.09, H115 1.09, H116 1.09, Sn112 2.13", "H135": "none"}, "bader_charges_e": {"Sn112": 2.02, "C113": -0.44, "H135": 0.01}, "moments_muB": {"cell": 1.0, "H135": 0.96}, "gap_eV": {"r²SCAN+rVV10": 3.51, "HSE06-D3(BJ)": 5.02}, "dipole_e_Å": 0.88}, {"state": "the saddle", "is": "a saddle", "energy_eV": 0.24, "lengths_Å": {"H135–C113": 1.76, "Sn112–C113": 2.28}, "angles_deg": {"Sn112–C113–H135": 169}, "imaginary_wavenumber_per_cm": 878, "stiff_vibrations_per_cm": [1387, 1394, 3045, 3190, 3234], "bonded_neighbours_Å": {"Sn112": "O98 1.97, N118 2.07, N127 2.08, C113 2.28", "C113": "H114 1.08, H115 1.09, H116 1.09, Sn112 2.28", "H135": "none"}, "bader_charges_e": {"Sn112": 1.83, "C113": -0.42, "H135": -0.01}, "moments_muB": {"cell": 1.0, "H135": 0.69, "Sn112": 0.13}, "gap_eV": {"r²SCAN+rVV10": 2.15, "HSE06-D3(BJ)": 2.8}, "dipole_e_Å": 0.86}, {"state": "the path's end", "is": "a minimum", "energy_eV": -2.2, "lengths_Å": {"H135–C113": 1.09, "Sn112–C113": 3.7}, "stiff_vibrations_per_cm": [1313, 1323, 1540, 1543, 3015, 3124, 3135, 3146], "bonded_neighbours_Å": {"Sn112": "O98 1.99, N127 2.13, N118 2.13", "C113": "H115 1.09, H135 1.09, H114 1.09, H116 1.09", "H135": "C113 1.09"}, "bader_charges_e": {"Sn112": 1.51, "C113": 0.03, "H135": -0.04}, "moments_muB": {"cell": 1.0, "N118": 0.36, "Sn112": 0.31}, "gap_eV": {"r²SCAN+rVV10": 1.1, "HSE06-D3(BJ)": 1.79}, "dipole_e_Å": 0.8}, {"state": "the surface after the step", "is": "a minimum", "bonded_neighbours_Å": {"Sn112": "O98 1.99, N127 2.12, N118 2.14"}, "bader_charges_e": {"Sn112": 1.47}, "moments_muB": {"cell": 1.0, "N118": 0.41, "Sn112": 0.31}, "gap_eV": {"r²SCAN+rVV10": 1.06, "HSE06-D3(BJ)": 1.77}, "band_edges_from_the_vacuum_eV": {"r²SCAN+rVV10": {"highest_filled": -5.43, "lowest_empty": -4.38}, "HSE06-D3(BJ)": {"highest_filled": -5.92, "lowest_empty": -4.15}}, "dipole_e_Å": 0.83}, {"state": "the leaving gas", "is": "a molecule of CH₄", "lengths_Å": {"H135–C113": 1.09}, "bonded_neighbours_Å": {"C113": "H135 1.09, H114 1.09, H116 1.09, H115 1.09", "H135": "C113 1.09"}, "bader_charges_e": {"C113": 0.06, "H135": -0.02}, "homo_lumo_gap_eV": {"r²SCAN+rVV10": 9.67, "HSE06-D3(BJ)": 10.15}}]}, "structures": {"about": "Positions in Å of the reacting groups and the atoms that hold them, with the vacuum along +z. The slab is periodic in its plane, so two bonded atoms may be printed a cell apart. The minima and saddles are r²SCAN+rVV10's.", "the path's start": "O98 1.25 11.39 13.75; Sn112 1.51 11.36 15.69; C113 -0.38 10.72 16.47; H114 -0.41 10.81 17.56; H115 -0.53 9.68 16.18; H116 -1.15 11.34 16.02; N118 3.15 10.13 15.83; N127 1.89 13.34 16.09; H135 -2.76 9.88 17.70", "the saddle": "O98 1.32 11.43 13.72; Sn112 1.35 11.40 15.69; C113 -0.92 11.16 15.91; H114 -1.14 11.13 16.97; H115 -1.07 10.25 15.35; H116 -1.16 12.09 15.39; N118 2.98 10.14 15.86; N127 1.83 13.38 16.08; H135 -2.67 11.13 15.79", "the path's end": "O98 1.25 11.35 13.83; Sn112 1.33 11.31 15.82; C113 -2.36 11.63 15.71; H114 -2.19 11.98 16.72; H115 -2.27 10.54 15.67; H116 -1.63 12.07 15.02; N118 3.05 10.05 15.92; N127 1.84 13.36 16.06; H135 -3.36 11.92 15.38"}, "run_times": ["search for the lowest product with the learned potential PET-MAD and D3(BJ), 2 runs (135 to 144 atoms): 385 to 894 s each on 16 vCPUs (AMD EPYC).", "first guesses at the step's saddles with the learned potential PET-MAD and D3(BJ) (144 atoms): 712 s on 16 vCPUs (AMD EPYC).", "relaxations with a learned potential, and not DFT (134 atoms): 59 s on one shared H100.", "checks of the proposed structures with the learned potential PET-MAD and D3(BJ) (144 atoms): 108 s on 8 vCPUs (AMD EPYC).", "search for the step's paths with the learned potential PET-MAD and D3(BJ) (135 atoms): 2,568 s on 16 vCPUs (Intel Xeon).", "single points of a molecule or a capped cluster in HSE06-D3(BJ), ωB97M-V, r²SCAN+rVV10, in a triple-zeta basis, in PySCF, 7 runs (1 to 14 atoms): 4 to 200 s each on 8 vCPUs (AMD EPYC, Intel Xeon).", "CCSD(T) of a molecule or a capped cluster in a triple-zeta basis, with MP2 in a quadruple-zeta one, in PySCF, 3 runs (1 to 13 atoms): 3 to 157 s each on 8 vCPUs (AMD EPYC, Intel Xeon).", "CCSD(T) of a molecule or a capped cluster in a triple-zeta basis, with MP2 in a quadruple-zeta one, in PySCF, 4 runs (9 to 14 atoms): 210 to 673 s each on 16 vCPUs (Intel Xeon)."]}